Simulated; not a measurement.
{"formula": "NdPtGa", "space_group": "Pnma", "property": "Bader charges", "method": {"name": "r²SCAN, with Bader's analysis of the density", "program": "our DFT code", "known_error": "In our tests on ten compounds of lanthanides with 4f in the core, our DFT code's charge on the lanthanide was 0.03 to 0.08 e higher than VASP's, and no other element's differed by more."}, "notes": ["A Bader charge is not an oxidation state: in a salt it's usually smaller, and in an alloy it also counts how the atoms share the space.", "Our own script averages the atoms' charges, and gives any maximum of the density on a bond between two like atoms of a non-metal or metalloid to those atoms.", "Electrons between the atoms, as in an electride, count as an atom's unless the density has a maximum there.", "The values leave out spin–orbit coupling.", "The remaining notes are on the crystal's structure and ground state.", "Nd is calculated as trivalent, with its 4f electrons held in the core, so their moment and levels are left out. Its PAW file is pslibrary's, regenerated with an added f projector that was set by agreement with VASP.", "The ground state's values with spin–orbit coupling are our DFT code's without it, plus the changes that VASP finds in r²SCAN, since our DFT code can't add it with our PAW files that hold 4f electrons in the core."], "caution": "The crystal's structure or ground state is in some doubt; see the notes after the results.", "structure": {"cell": {"a": 7.179, "b": 4.482, "c": 7.735}, "sites": [["Nd", "4c", 0.0176, 0.25, 0.1973], ["Pt", "4c", 0.2856, 0.25, 0.9037], ["Ga", "4c", 0.1693, 0.25, 0.5767]], "relaxed_in": "r²SCAN", "starting_structure": "a calculated one from the Materials Project"}, "values": {"mean_charges_e": {"Nd": 1.56, "Pt": -1.64, "Ga": 0.09}, "mean_basin_volumes_Å3": {"Nd": 19.2, "Pt": 26.5, "Ga": 16.5}}, "ground_state": {"method": "r²SCAN", "program": "our DFT code", "energy_above_hull_meV_per_atom": 0, "magnetic_order_without_4f_moments": "none"}, "notes_on_the_results": {"notes": ["The remaining notes are on the crystal's structure and ground state.", "Learned potentials relaxed some other structures of this formula and put them higher, and DFT didn't calculate them, so one may still be lower."]}, "run_times": {"this_property": ["Our DFT code, r²SCAN single point with Bader charges (12 atoms, 360 k-points): 18 s on 16 vCPUs (AMD EPYC)."]}}